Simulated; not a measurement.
{"formula": "PaOBr3", "space_group": "C2/m", "property": "orbital make-up of the electronic states", "method": {"name": "r²SCAN+rVV10, with Löwdin's projections of the states", "program": "our DFT code", "known_error": "In our tests on 61 crystals, our DFT code and VASP agreed within 0.05 eV on a centre and 1 point on a share nine times in ten, but another choice of orbitals often changes a share by 10 to 60% of itself, and typically moves a centre by 0.1 eV, or by 0.3 for an early metal's d and 0.7 for a metal's p."}, "notes": ["Our DFT code projects the states on free atoms' orbitals, made orthogonal by Löwdin's method, and our own script averages over energy, so counts and shares are approximate.", "A shell's centre is the mean energy of the middle 80% of its filled states, over all its element's atoms, and its marks are the means around their 10% and 90% points. Its count includes its share of the bonds, so a formally empty shell has one too.", "What a shell has below the lowest energy that is counted, as in the 2s bands of N, O and F, is left out, so its count can be short.", "Energies are from the valence-band top, and states are counted down to −12 eV. A shell may have gaps between its marks, so its centre is a mean and needn't be a level. Weight in a distant band can pull a mark far out, and the centre too.", "In reality the 5f states of Pa are much changed by spin–orbit coupling and by correlation, which are left out, so their figures are only a rough guide.", "The shares of the highest filled and the lowest empty state are means over any states that are degenerate with them. Those within 0.3 eV can differ, since a flatter band nearby can outweigh that state.", "The rest of the states lies in shells that aren't named, such as most elements' outer s, or in no orbital, as between the atoms. Most metals' empty p shells aren't projected on, so their neighbours' counts and shares take in part of that weight.", "The d shell of Pa is wide enough to take in part of the neighbours' states, so its weight in the filled states can be too high.", "These states are calculated without spin–orbit coupling, which would split Br 4p.", "The remaining notes are on the crystal's structure and ground state.", "Few compounds of Pa have been made, so a missing competing phase is likelier than usual.", "Where empty 5f levels set the gap, that in r²SCAN+rVV10 can be far narrower than a hybrid functional's, and we haven't tested it against measurement.", "With spin–orbit coupling a gap in r²SCAN+rVV10 is usually too narrow, so it needn't be nearer the real one than the gap without."], "caution": "The crystal's structure or ground state is in some doubt; see the notes after the results.", "values": {"filled_shells": {"Pa 6d": {"electrons_per_atom": 1.8, "centre_eV": -3.0, "lower_mark_eV": -5.1, "upper_mark_eV": -0.8}, "Pa 5f": {"electrons_per_atom": 1.5, "centre_eV": -1.72, "lower_mark_eV": -4.1, "upper_mark_eV": -0.5}, "O 2p": {"electrons_per_atom": 4.5, "centre_eV": -3.75, "lower_mark_eV": -5.2, "upper_mark_eV": -1.7}, "Br 4p": {"electrons_per_atom": 5.1, "centre_eV": -1.24, "lower_mark_eV": -2.5, "upper_mark_eV": -0.3}}, "shares_within_0.3_eV_of_the_valence_band_top_percent": {"Br 4p": 92, "Pa 5f": 4, "Pa 6d": 2, "O 2p": 2, "the rest": 1}, "shares_within_0.3_eV_of_the_conduction_band_bottom_percent": {"Pa 5f": 96, "Br 4p": 2, "Pa 6d": 1, "the rest": 1}, "shares_of_the_highest_filled_state_percent": {"Br 4p": 97, "Pa 6d": 2, "Pa 5f": 1, "the rest": 1}, "shares_of_the_lowest_empty_state_percent": {"Pa 5f": 99, "Pa 6d": 1}}, "structure": {"cell": {"a": 16.901, "b": 3.992, "c": 9.716, "beta": 118.69}, "sites": [["Pa", "4i", 0.2123, 0, 0.3144], ["O", "4i", 0.2704, 0, 0.585], ["Br", "4i", 0.0403, 0, 0.2492], ["Br", "4i", 0.3796, 0, 0.356], ["Br", "4i", 0.3332, 0, 0.935]], "relaxed_in": "r²SCAN+rVV10", "starting_structure": "a measured one from the Crystallography Open Database"}, "ground_state": {"method": "r²SCAN+rVV10", "program": "our DFT code", "energy_above_hull_meV_per_atom": 0, "magnetic_order": "none"}, "notes_on_the_results": {"notes": ["The remaining notes are on the crystal's structure and ground state.", "The crystal's relaxation moved far from the starting structure."]}, "run_times": {"this_property": ["Our DFT code, r²SCAN+rVV10 single point with density of states (10 atoms, 7×7×7 k-mesh, 15×15×15 k-mesh for the density of states): 73 s on 16 vCPUs (AMD EPYC)."]}}